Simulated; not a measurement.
{"formula": "ScIr4ZnGa2", "space_group": "P4/mmm", "property": "Mössbauer parameters", "of": {"nucleus": "193Ir"}, "method": {"name": "r²SCAN", "program": "dft", "known_error": "These runs use's own PAW data, which differ from the ground state's."}, "notes": ["Spin–orbit coupling is left out, which can move the gradients at and beside Ir. In our tests it moved some heavy elements' by next to nothing, and Bi's in Bi₂Se₃ by over half."], "structure": {"cell": {"a": 4.313, "c": 6.144}, "sites": [["Sc", "1a", 0, 0, 0], ["Ir", "4i", 0, 0.5, 0.26], ["Zn", "1d", 0.5, 0.5, 0.5], ["Ga", "1b", 0, 0, 0.5], ["Ga", "1c", 0.5, 0.5, 0]], "relaxed_in": "r²SCAN", "starting_structure": "a calculated one from the Open Quantum Materials Database"}, "values": {"sites": {"Ir": {"isomer_shift_mm_per_s": -0.85, "quadrupole_splitting_mm_per_s": -0.52, "Vzz_1e21_V_per_m2": -3.33, "asymmetry": 0.24, "Vzz_axis": "at right angles to c"}}}, "ground_state": {"method": "r²SCAN", "program": "dft", "energy_above_hull_meV_per_atom": 0, "magnetic_order": "none"}, "notes_on_the_results": {"notes": ["The parameters are for atoms at rest. Velocities are for the γ ray of 73 keV. The splitting has the sign of eQVzz, for the ground level's tabulated quadrupole moment Q of +751 mb (Stone, IAEA, INDC(NDS)-0833, 2021).", "At Ir, a coarser mesh of k-points changes the quadrupole splitting by 0.07 mm/s.", "By Löwdin's projections in the DFT code, Ir's d orbitals hold 8.19 electrons, and dxy + dx²−y² − (dxz + dyz)/2 − dz² is −0.04, with z along the axis of Vzz. These counts move charge from anions to cations, so they compare only between sites with like neighbours, and to about 0.03 electron. A positive imbalance makes Vzz more positive, but uneven p orbitals, which aren't counted, often outweigh it.", "The isomer shift is against Ir metal, from the density at the nucleus by a straight line that is fitted to the measured shifts of 7 sites. So few sites make the known error itself unsure, and five of them are complex ions, which we calculated in salts of our own choice."]}, "run_times": {"this_property": ["r²SCAN single point with electric field gradients (8 atoms, 3,528 k-points): 3.1 min on 4 vCPUs (Intel Xeon).", "r²SCAN single point with electric field gradients on a coarser k-mesh as a check (8 atoms, 1,694 k-points): 1.8 min on 4 vCPUs (Intel Xeon).", "r²SCAN single point (8 atoms, 768 k-points): 19 s on 4 vCPUs (AMD EPYC).", "Together these used 21 vCPU-minutes."]}}